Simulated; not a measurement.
{"formula": "LiInTe2", "space_group": "I-42d", "property": "an insulator's optical gap, which is its quasiparticle gap less the exciton's binding", "method": {"name": "G₀W₀ with the Wannier–Mott model, starting from the crystal as relaxed in r²SCAN+rVV10", "program": "dft", "as_run": ["Optical gap by G₀W₀, with the Wannier–Mott model in place of the Bethe–Salpeter equation, in the DFT code, from r²SCAN's states on its structure from r²SCAN+rVV10. Spin–orbit coupling, phonons and the ions' screening are left out."], "by_quantity": ["optical gap: G₀W₀ and the Wannier–Mott model, for the lowest exciton, which may be dark or indirect; with the binding by the Wannier–Mott model"], "in_general": "The lowest singlet exciton's binding energy is taken off G₀W₀'s gap from r²SCAN, which copper can make 1 eV too low. Spin–orbit coupling, phonons and the ions' screening are left out. The result missed 45 measured optical gaps above 3 eV by 0.4 eV on average, against HSE06's 0.8. It was 0.3 eV too high in d⁰ and f⁰ oxides under 5 eV, probably partly because our basis is incomplete, and averaged 0.3 too low above 5 eV. The DFT code calculates the quasiparticle levels and solves the equation. Our own scripts extrapolate both in k-points and basis, subtract the binding from the gap, and use the Wannier–Mott formula for an exciton that is too wide.", "caveats": ["No parameter was fitted to measurement, but r²SCAN is G₀W₀'s usual start here because it came nearest to measured gaps in tests, which may have included this crystal."]}, "notes": ["Optical gap by G₀W₀, with the Wannier–Mott model in place of the Bethe–Salpeter equation, in the DFT code, from r²SCAN's states on its structure from r²SCAN+rVV10. Spin–orbit coupling, phonons and the ions' screening are left out."], "structure": {"cell": {"a": 6.441, "c": 12.598}, "sites": [["Li", "4a", 0, 0, 0], ["In", "4b", 0, 0, 0.5], ["Te", "8d", 0.2422, 0.25, 0.125]], "relaxed_in": "r²SCAN+rVV10", "starting_structure": "a calculated one from the Materials Project"}, "values": {"optical_gap_by_G₀W₀_and_the_Wannier–Mott_model_in_eV": "2.69 (with the binding by the Wannier–Mott model)", "energy_of_the_lowest_direct_exciton_by_G₀W₀_and_the_Wannier–Mott_model_in_eV": 2.69, "excess_of_the_least_direct_gap_over_the_band_gap_by_G₀W₀_before_the_exciton_in_eV": 0, "binding_energy_of_the_exciton_that_the_optical_gap_counts_in_eV": "0.05 (by the Wannier–Mott model)", "band_gap_by_G₀W₀_before_the_exciton_in_eV": 2.74, "is_found_to_have_a_dark_or_weak_lowest_exciton_with_no_bright_line_within_0.4_eV_(counted_as_no_if_its_brightness_isn't_calculated)": false}, "notes_on_the_results": {"notes": ["Band gap by G₀W₀: 2.74 eV, direct, at Γ.", "The bands' curvature at r²SCAN's least direct gap suggests an exciton with a radius of 22 Å, too wide for the equation's k-meshes, so the equation wasn't tried. The Wannier–Mott model stands in, with r²SCAN's masses and an electronic permittivity of 6.44 by perturbation theory. It gives a binding energy of 0.05 eV. The exciton's brightness isn't calculated.", "Optical gap: 2.69 eV, with a numerical error of about 0.07 eV.", "Spin–orbit coupling narrows r²SCAN's gap by 0.25 eV, which isn't included."], "on_the_method": {"caveats": ["The bands' curvature at r²SCAN's least direct gap suggests an exciton with a radius of 22 Å, too wide for the equation's k-meshes, so the equation wasn't tried. The Wannier–Mott model stands in, with r²SCAN's masses and an electronic permittivity of 6.44 by perturbation theory. It gives a binding energy of 0.05 eV."], "uncertainty_of_the_calculation": {"optical gap": "0.07 eV"}}}, "run_times": {"this_calculation": ["G₀W₀@r²SCAN quasiparticle energies with their ground state, 5 runs (8 atoms): from 13 s (4 k-points, 641 bands, 100 eV screening cutoff) to 55 s (32 k-points, 641 bands, 100 eV screening cutoff) on 4 vCPUs (AMD EPYC), summing to 2.7 min.", "G₀W₀@r²SCAN quasiparticle energies with their ground state (8 atoms, 4 k-points, 2,544 bands, 260 eV screening cutoff): 81 s on 16 vCPUs (Intel Xeon).", "r²SCAN+rVV10 single point with band energies (8 atoms, 32 k-points, bands at 5 k-points): 14 s on 4 vCPUs (Intel Xeon Platinum 8259CL).", "r²SCAN single point, 2 runs (8 atoms): 10 s (32 k-points) and 13 s (147 k-points) on 4 vCPUs (Intel Xeon).", "r²SCAN single point with band energies, 3 runs (8 atoms): from 7 s (32 k-points, bands at 3 k-points) to 23 s (32 k-points, bands at 39 k-points) on 4 vCPUs, summing to 47 s.", "r²SCAN DFPT permittivity and Born charges with their ground state (8 atoms, 5×5×5 k-mesh, 6×6×6 k-mesh for the field's response in a reduced basis, 10×10×10 k-mesh for the sum of the electric susceptibility): 2.0 min on 16 vCPUs (Intel Xeon).", "r²SCAN+SOC single point with band energies (8 atoms, 32 k-points, with a search for the band edges over many further k-points): 27 s on 4 vCPUs (AMD EPYC 9R45).", "Together these used 72 vCPU-minutes."]}}